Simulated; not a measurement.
{"formula": "Nd10OSe14", "space_group": "I4_1/acd", "property": "relaxed structure and ground state", "method": {"name": "PBE", "program": "VASP 6.6.1", "in_general": "The crystal is relaxed with density functional theory in VASP, a plane-wave PAW code, using PBE, a GGA functional, with spin. DFT starts from a learned potential's guess (PET-MAD or PET-OMat) where that lies near the starting structure, and from the starting structure too where the guess goes far. A few collinear magnetic orders are tried wherever a moment survives, and the relaxation keeps the starting symmetry unless such an order lowers it. All this is at 0 K, for perfectly ordered crystals, without zero-point energy, spin–orbit coupling, a Hubbard U or long-range dispersion forces. VASP gives the energies, forces and stresses, and our own optimiser moves the atoms and the cell, with the stress corrected for the finite cutoff.", "caveats": ["Holding 4f in the core can leave false steps in formation energy against La and Lu, which keep it in the valence. We haven't measured them in PBE. A frozen 4f shell overstates the lanthanides' contraction. In our r²SCAN tests against measured cells, insulators' volumes were typically 2% too large with Pr or Nd and 1 to 2% too small with Dy to Tm, against 0.5% too large with Y, La or Lu.", "Our PAW files hold the 4f electrons of Nd in the core, as those of a trivalent ion, so its 4f moments and levels are left out unless a method treats that shell by name."]}, "notes": ["Nd is calculated as trivalent, with its 4f electrons held in the core, so their moment and levels are left out.", "Holding 4f in the core can leave false steps in formation energy against La and Lu, which keep it in the valence. We haven't measured them in PBE. A frozen 4f shell overstates the lanthanides' contraction. In our r²SCAN tests against measured cells, insulators' volumes were typically 2% too large with Pr or Nd and 1 to 2% too small with Dy to Tm, against 0.5% too large with Y, La or Lu."], "values": {"volume_Å3_per_atom": 25.87, "density_g_per_cm3": 6.58, "formation_energy_eV_per_atom": -1.991, "band_gap_eV": 1.42, "least_direct_gap_eV": 1.45, "magnetic_order_without_4f_moments": "none"}, "structure": {"origin_choice": 2, "cell": {"a": 15.757, "c": 20.839}, "sites": [["Nd", "16f", 0.134, 0.384, 0.125], ["Nd", "32g", 0.0051, 0.1213, 0.8095], ["Nd", "32g", 0.1295, 0.0272, 0.0474], ["O", "8a", 0, 0.25, 0.375], ["Se", "16e", 0.3536, 0, 0.25], ["Se", "32g", 0.0229, 0.1182, 0.5029], ["Se", "32g", 0.0383, 0.0699, 0.1718], ["Se", "32g", 0.1563, 0.0718, 0.907]], "relaxed_in": "PBE", "starting_structure": "a measured one from the Crystallography Open Database", "before_relaxation": {"space_group": "I4_1/acd", "origin_choice": 2, "cell": {"a": 15.598, "c": 20.629}, "sites": [["Nd", "16f", 0.1338, 0.3838, 0.125], ["Nd", "32g", 0.0046, 0.1208, 0.8093], ["Nd", "32g", 0.1296, 0.0269, 0.0474], ["O", "8a", 0, 0.25, 0.375], ["Se", "16e", 0.354, 0, 0.25], ["Se", "32g", 0.0225, 0.1188, 0.5024], ["Se", "32g", 0.0388, 0.0706, 0.1716], ["Se", "32g", 0.157, 0.0711, 0.9073]]}}, "measured": ["The calculation began from the structure of COD 1508489 (Weber et al., Crystals, 2012, doi:10.3390/cryst2031136)."], "notes_on_the_results": {"notes": ["Relaxed Nd₁₀OSe₁₄: space group I4_1/acd, 100 atoms in the primitive cell, 25.87 Å³ per atom, 6.58 g/cm³", "Neighbours: Nd1 has 8 Se at 2.98 to 3.19 Å. Nd2 has 1 O at 2.45 Å and 7 Se at 2.91 to 3.47 Å [1 more Se at 4.05 Å]. Nd3 has 8 Se (7 at 2.95 to 3.08 and 1 at 3.58 Å) and 1 Nd at 3.85 Å. O has 4 Nd at 2.45 Å. Se1 has 6 Nd (2 at 2.97 and 4 at 3.19 Å). Se2 has 5 Nd (4 at 2.91 to 3.09 and 1 at 3.47 Å). Se3 has 5 Nd at 2.98 to 3.11 Å. Se4 has 6 Nd at 3.00 to 3.58 Å.", "Formation energy: −1.991 eV per atom, from double hcp Nd (space group P6_3/mmc), O₂ molecules and trigonal Se (space group P3_121).", "Magnetism: no moments survive from a start with parallel spins. Nd's 4f moment is left out, since its 4f electrons are held in the core.", "Band gap (PBE): 1.42 eV, indirect, from Γ to a point near k = (0, 0, 0.33). At their nearest, the two edges' k-points lie 0.10 Å⁻¹ apart. The least direct gap is 1.45 eV, at Γ. Here k is in the reciprocal axes of the conventional cell."]}, "run_times": {"this_calculation": ["The learned potential PET-OMat, first guess at the structure, which DFT may not use (100 atoms): 11 s on 4 vCPUs (AMD EPYC).", "VASP, PBE single point, 2 runs (100 atoms): 30 min (4 k-points, spin-polarised, light settings) and 46 min (2×2×2 k-mesh) on 32 vCPUs (Intel Xeon).", "The learned potential PET-OMat, finite-difference Hessian to precondition DFT's relaxation (100 atoms): 17 s on 4 vCPUs (AMD EPYC).", "VASP, PBE relaxation (100 atoms, 4 k-points, 4 steps): 1.8 h on 32 vCPUs (Intel Xeon).", "VASP, PBE single point with band energies (100 atoms, 4 k-points, bands at 34 k-points): 2.6 h on 32 vCPUs (Intel Xeon).", "Together these used 180 vCPU-hours."]}}